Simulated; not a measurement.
{"formula": "Sr2MgMoO6", "space_group": "I4/m", "property": "point defect", "of": {"defect": "Pr on Sr's site"}, "method": {"name": "r²SCAN supercell at one k-point, searched from several starting structures in PBEsol, corrected for its size, and set against HSE06's band edges, with the 4f electrons of Pr held in the core, as many as Pr³⁺ has", "program": "VASP 6.6.1, with our DFT code for the band edges and the permittivity, and pydefect 0.10.1 for the correction", "known_error": "This sort of defect wasn't checked systematically, but donors' levels deeper than 0.1 eV were 0.4 eV from measured ones on average, and anion vacancies' 0.6 eV; any level at which the 4f shell of Pr gains or loses an electron is missing, and so is any charge that needs one; formation energies were 0.5 eV off for Schottky and Frenkel pairs, nearly all in halides, and a like calculation of neutral oxygen vacancies was 0.8 eV off."}, "notes": ["Charges from +1 to −1 were calculated, in a supercell of 60 atoms whose images lie 9.6 Å apart. There, at one mean-value k-point, away from Γ, VASP relaxed ten defect structures with PBEsol, and then, with r²SCAN, the best at each charge that the defect held. A relaxation stops, often at its first step in the second functional, once it is predicted to gain under 4 meV more in the first or 8 meV in the second, and that gain is counted. One that runs out of steps may have up to 50 meV left. The size correction (after Kumagai and Oba) uses a static permittivity of 21 to 25 by axis.", "The competing phases have Pr only as trivalent, so a real phase with another valence could raise the defect's least cost.", "Only the nearest neighbours are listed, so longer bonds may be left out. In such a compound of Mo, HSE06's gap may be too wide as well as too narrow, and the levels' depths err with it. The edges' error also passes into the formation energies of charged states, and of those with a shallow or localised carrier.", "The remaining notes are on the crystal's structure and ground state.", "A measured crystal that otherwise matches it is reported with a distortion to a lower symmetry, which the calculated one lacks.", "The gap in r²SCAN is typically 20 to 30% too narrow, by our tests."], "caution": "Some of these results are doubtful; see the notes after them.", "values": {"host_band_gap_eV": 3.54, "stable_charges": [1, 0], "further_charges_may_be_stable": true, "transition_levels": [{"charges": "+1/0", "above_valence_band_eV": 2.94, "below_conduction_band_eV": 0.61, "kind": "electron localised at the defect"}], "formation_energy_with_fermi_level_at_valence_band_top_eV": {"+1": -3.12, "0": -0.19}, "formation_energy_with_fermi_level_in_mid_gap_eV": -1.35, "growth_for_these_energies": {"favours_the_defect": "most", "chemical_potentials_from_elements_at_0_K_eV": {"Pr": -3.9, "Sr": -3.0}, "in_equilibrium_with": ["elemental Mo", "solid MgO from the Materials Project", "solid SrMoO₄ from the Materials Project", "solid Pr₅Mo₂O₁₂ (structure by analogy)"]}, "unpaired_electrons_outside_4f_shells": {"+1": 0, "0": 1}, "capture_of_a_carrier": {"charge_before": 0, "captures": "hole", "zero_phonon_line_eV": 2.94, "relaxation_energy_eV": 0.81, "mean_phonon_energy_meV": 75, "huang_rhys_factor": 10.7, "classical_barrier_to_nonradiative_capture_eV": 1.41, "emission_peak_if_radiative_eV": 2.13, "emission_width_at_300_K_eV": 0.61}}, "structure": {"cell": {"a": 5.559, "c": 7.96}, "sites": [["Sr", "4d", 0, 0.5, 0.25], ["Mg", "2a", 0, 0, 0], ["Mo", "2b", 0, 0, 0.5], ["O", "4e", 0, 0, 0.259], ["O", "8h", 0.2239, 0.2946, 0]], "relaxed_in": "r²SCAN", "starting_structure": "a calculated one from the Materials Project"}, "ground_state": {"method": "r²SCAN", "program": "our DFT code", "energy_above_hull_meV_per_atom": 0, "magnetic_order": "none"}, "notes_on_the_results": {"notes": ["Its formation energy is below zero at every Fermi level, so either the crystal takes up this defect in bulk, or a competing phase that would limit it isn't listed.", "Aligned by the mean electrostatic potential, HSE06's valence-band top lies 0.73 eV below r²SCAN's, and its conduction-band bottom 0.24 eV above r²SCAN's, whose gap is 2.57 eV with the supercell's settings. Unless it is said below, a deep level stays put while those edges move, so its depth changes by that edge's shift.", "At the level (+1/0) the electron is localised on a single Mo (one with 6 O neighbours). Its energy is taken from the orbital that it fills, in the distorted cell with that orbital empty, since r²SCAN would spread it out, and moves with the conduction-band bottom from r²SCAN to HSE06. It isn't known whether the defect can turn negative, since no starting structure put a second electron into the first one's distortion.", "At a charge of +1, it has 12 O at 2.50 to 3.04 Å, where Sr had 12 O at 2.61 to 3.00 Å. At a charge of 0 the defect has the localised electron. 70% of its orbital is on one Mo, with 14% in all on two O nearby. The Mo's 6 bonds to O, of 1.90 to 1.95 Å, change by between −0.01 and +0.07 Å.", "At a charge of 0 the defect can capture a hole from the valence-band top, which frees 2.94 eV. The atoms then move, by 2.0 amu^½ Å in mass-weighted distance, and give 0.81 eV to phonons, so the emission peaks at 2.13 eV. Of that relaxation, 0.36 eV is the correction for the cell's size, mostly for the ions' polarisation beyond it. The motion and its forces are only those within the cell. By the forces that set off that motion, the phonons' mean energy is 75 meV, and so the Huang–Rhys factor is 11. That makes the band 0.58 eV wide at half its height in the cold, and 0.61 eV at 300 K. The two states' parabolas cross 1.4 eV up, which is the classical barrier to capture without light. Any error in HSE06's gap passes into these energies. Stiff modes rule the phonons' mean energy, so the Huang–Rhys factor is a lower bound. This isn't the light of a transition within Pr's own d or f shells, which wasn't calculated. The hole is taken from its band's edge, though by this method it first traps itself in this crystal, by 0.55 eV, which would lower the zero-phonon line by as much. In our tests in GaN, this method's emission peaks were 0.15 to 0.9 eV too low.", "The 4f electrons of Pr are held in the core, so any band edge, level or trapping that they would bring is left out. At a charge of −1 the extra electrons spread widely from each of the search's usual starting structures that settled in PBEsol, whose conduction band lies too low. So four distorted starting structures were relaxed again at a k-point where that band lies 0.07 eV higher. None gave a settled structure with those electrons localised in the gap. A DX centre isn't ruled out.", "By this method an electron also traps itself in the perfect crystal, by 0.33 eV, so no more than the rest of its depth binds it to the defect.", "O₂ is taken as no richer than at 1000 K and 1 bar, and all else is at 0 K. With the Fermi level less than 3.12 eV above the valence-band top its energy is below zero, so it would form until it had pushed the Fermi level back."]}, "run_times": {"this_property": ["Our DFT code, r²SCAN single point (10 atoms, 4×4×4 k-mesh): 7 s on 4 vCPUs (AMD EPYC).", "Our DFT code, HSE06 single point with band energies (10 atoms, 4×4×4 k-mesh, bands at 3 k-points): 27 s on 16 vCPUs (AMD EPYC).", "Our DFT code, r²SCAN single point with band energies (10 atoms, 6×6×6 k-mesh, bands at 4 k-points): 8 s on 4 vCPUs (AMD EPYC).", "Our DFT code, r²SCAN DFPT Γ-point phonons, permittivity and Born charges with their ground state (10 atoms, 5×5×5 k-mesh, further k-points of its own for the field's response): 13 s on 16 vCPUs (AMD EPYC).", "pydefect, finite-size charge corrections, 15 runs: 2 to 4 s each on 4 vCPUs, summing to 39 s.", "Its runs, timed or not, include those on the perfect crystal, and any on an element, but not those behind its hull of competing phases."]}}